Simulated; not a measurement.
{"formula": "C12H18N2O3S", "space_group": "P-1", "property": "band gap under pressure", "method": {"name": "r²SCAN+rVV10, from cells of slightly less and more volume with the shape and atoms relaxed, at 0 K", "program": "dft", "known_error": "In our tests of r²SCAN on nine mostly stiff crystals without moments, the gap's dE/d ln V was on average 1.0 eV from the measured one and its dE/dP 7 meV per GPa, though a soft crystal's error per GPa can be many times that."}, "notes": ["The remaining notes are on the crystal's structure and ground state.", "In a crystal of molecules, the gap in r²SCAN+rVV10 was typically 35 to 45% narrower than by G₀W₀ in our tests."], "caution": "Some of these results are doubtful; see the notes after them.", "values": {"gap_slope_with_pressure_meV_per_GPa": null, "gap_slope_with_log_volume_eV": null, "least_direct_gap_slope_with_log_volume_eV": null, "hydrostatic_bulk_modulus_GPa": null}, "structure": {"cell": {"a": 5.099, "b": 8.698, "c": 15.019, "alpha": 82.38, "beta": 78.92, "gamma": 76.71}, "sites": [["C", "2i", -0.0105, 0.3716, 0.1708], ["C", "2i", 0.0085, 0.6475, 0.1554], ["C", "2i", 0.0988, 0.4928, 0.1911], ["C", "2i", 0.1927, 0.3165, 0.8998], ["C", "2i", 0.2076, 0.5961, 0.8857], ["C", "2i", 0.2808, 0.4443, 0.59], ["C", "2i", 0.296, 0.4409, 0.9203], ["C", "2i", 0.2954, 0.1497, 0.9369], ["C", "2i", 0.3991, 0.1693, 0.5425], ["C", "2i", 0.3362, 0.8532, 0.4209], ["C", "2i", 0.3888, 0.7738, 0.3329], ["C", "2i", 0.4995, 0.4037, 0.6489], ["H", "2i", 0.0925, 0.7428, 0.1711], ["H", "2i", 0.1665, 0.7425, 0.6427], ["H", "2i", 0.1009, 0.3673, 0.5015], ["H", "2i", 0.2383, 0.0643, 0.9011], ["H", "2i", 0.2507, 0.4653, 0.2354], ["H", "2i", 0.3375, 0.8332, 0.7008], ["H", "2i", 0.1896, 0.8009, 0.4717], ["H", "2i", 0.292, 0.6916, 0.9008], ["H", "2i", 0.2697, 0.0915, 0.5828], ["H", "2i", 0.2012, 0.7942, 0.3042], ["H", "2i", 0.2114, 0.1315, 1.0093], ["H", "2i", 0.2499, 0.9795, 0.4091], ["H", "2i", 0.4137, 0.4601, 0.7119], ["H", "2i", 0.3372, 0.5361, 0.3863], ["H", "2i", 0.4515, 0.414, 0.9635], ["H", "2i", 0.4648, 0.1729, 0.7179], ["H", "2i", 0.5178, 0.1234, 0.9308], ["H", "2i", 0.4385, 0.1398, 0.472], ["O", "2i", 0.057, 0.0647, 0.1685], ["O", "2i", 0.136, 0.5818, 0.5835], ["O", "2i", 0.3314, 0.1693, 0.2578], ["N", "2i", 0.1542, 0.8321, 0.6832], ["N", "2i", 0.2462, 0.3332, 0.5431], ["S", "2i", 0.0769, 0.1794, 0.2264]], "relaxed_in": "r²SCAN+rVV10", "starting_structure": "a measured one from the Crystallography Open Database"}, "ground_state": {"method": "r²SCAN+rVV10", "program": "dft", "energy_above_hull_meV_per_atom": 148, "band_gap_eV": 4.2, "magnetic_order": "none"}, "notes_on_the_results": {"notes": ["Under pressure the structure rearranges, with atoms moving by up to 0.19 Å, so the numbers that follow may be far off, and don't count as results. With 2% less and more volume (steps of 0.02 in ln V), and the shape and atoms relaxed, the pressure changes by +0.21 and −0.19 GPa, which is a bulk modulus of 10.1 GPa. Each 1% of volume changes a by 0.32%, b by 0.17% and c by 0.44%, and the angles too. The r²SCAN+rVV10 gap changes by +5 meV when squeezed and by +1 meV when stretched, so dE/d ln V is −0.11 eV and dE/dP is 10.7 meV per GPa. The least direct gap changes by −4 meV when squeezed and by +8 meV when stretched, so its dE/d ln V is 0.31 eV and its dE/dP is −30.8 meV per GPa.", "The remaining notes are on the crystal's structure and ground state.", "Its volume ends 8% smaller and its cell's c ends 7% shorter than in the measured structure from which it began. The calculation leaves out thermal and zero-point expansion."]}, "run_times": {"this_property": ["r²SCAN+rVV10 relaxation in a fixed cell, 11 runs (72 atoms, 64 k-points): from 38 s (1 step) to 5.7 min (11 steps) on 16 vCPUs (Intel Xeon), summing to 33 min.", "r²SCAN+rVV10 single point with band energies, 3 runs (72 atoms, 16 k-points, bands at 40 k-points): 27 to 31 s each on 16 vCPUs (Intel Xeon), summing to 88 s.", "Together these used 9.2 vCPU-hours."]}}